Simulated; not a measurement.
{"formula": "MnInF4", "space_group": "P-1", "property": "orbital make-up of the electronic states", "method": {"name": "r²SCAN+U (U = 1.7 eV on Mn), with Löwdin's projections of the states", "program": "our DFT code", "known_error": "In our tests on eleven compounds of Cr to Ni, VASP's U, which acts on other orbitals than our DFT code's, gave the d states 1 to 9 points more of the valence edge, in one made the lowest empty state another band's, and moved the d states' centre up by up to 0.4 eV and the anion's p down by up to 0.6 in the five where those were compared, while another choice of orbitals often changes a share by 10 to 60% of itself."}, "notes": ["Our DFT code projects the states on free atoms' orbitals, made orthogonal by Löwdin's method, and our own script averages over energy, so counts and shares are approximate.", "A shell's centre is the mean energy of the middle 80% of its filled states, over all its element's atoms, and its marks are the means around their 10% and 90% points. Its count includes its share of the bonds, so a formally empty shell has one too.", "What a shell has below the lowest energy that is counted, as in the 2s bands of N, O and F, is left out, so its count can be short.", "Energies are from the valence-band top, and states are counted down to −12 eV, or −17 for In 5s. A shell may have gaps between its marks, so its centre is a mean and needn't be a level. Weight in a distant band can pull a mark far out, and the centre too.", "The U lowers the filled states of the shell that it acts on and raises the empty ones, so these figures depend on its size.", "The shares of the highest filled and the lowest empty state are means over any states that are degenerate with them. Those within 0.3 eV can differ, since a flatter band nearby can outweigh that state.", "The rest of the states lies in shells that aren't named, such as most elements' outer s, or in no orbital, as between the atoms. Most metals' empty p shells aren't projected on, so their neighbours' counts and shares take in part of that weight.", "These states are calculated without spin–orbit coupling, which would split In 5p.", "The remaining notes are on the crystal's structure and ground state.", "In our tests on five chlorides and bromides, the gap in r²SCAN with a U was up to 1.5 eV too narrow. We have tested no fluoride, whose gap may be several eV too narrow.", "r²SCAN+U can choose the wrong magnetic order, or give one to a crystal that really has none."], "values": {"filled_shells": {"Mn 3d": {"electrons_per_atom": 5.1, "centre_eV": -2.39, "lower_mark_eV": -5.5, "upper_mark_eV": -0.7}, "In 5s": {"electrons_per_atom": 0.9, "centre_eV": -4.04, "lower_mark_eV": -7.4, "upper_mark_eV": -0.3}, "In 5p": {"electrons_per_atom": 0.8, "centre_eV": -4.06, "lower_mark_eV": -6.5, "upper_mark_eV": -0.4}, "F 2p": {"electrons_per_atom": 5.6, "centre_eV": -4.73, "lower_mark_eV": -6.4, "upper_mark_eV": -3.0}}, "shares_within_0.3_eV_of_the_valence_band_top_percent": {"Mn 3d": 48, "F 2p": 30, "In 5s": 12, "In 5p": 8, "the rest": 3}, "shares_within_0.3_eV_of_the_conduction_band_bottom_percent": {"In 5s": 63, "F 2p": 17, "In 5p": 8, "Mn 3d": 2, "the rest": 10}, "shares_of_the_highest_filled_state_percent": {"Mn 3d": 42, "F 2p": 31, "In 5s": 13, "In 5p": 12, "the rest": 2}, "shares_of_the_lowest_empty_state_percent": {"In 5s": 65, "F 2p": 15, "In 5p": 7, "Mn 3d": 4, "the rest": 10}}, "structure": {"cell": {"a": 5.142, "b": 5.072, "c": 6.855, "alpha": 106.76, "beta": 111.11, "gamma": 99.29}, "sites": [["Mn", "1a", 0, 0, 0], ["Mn", "1e", 0.5, 0.5, 0], ["In", "2i", 0.1961, 0.7278, 0.4948], ["F", "2i", 0.0655, 0.0718, 0.7251], ["F", "2i", 0.1213, 0.6256, 0.8991], ["F", "2i", 0.4318, 0.2396, 0.1935], ["F", "2i", 0.4955, 0.7914, 0.3511]], "relaxed_in": "r²SCAN+U (U = 1.7 eV on Mn)", "starting_structure": "a calculated one from the Alexandria database"}, "ground_state": {"method": "r²SCAN+U", "program": "our DFT code", "energy_above_hull_meV_per_atom": 54, "magnetic_order": "antiferromagnetic"}, "run_times": {"this_property": ["Our DFT code, r²SCAN+U single point with density of states (24 atoms, 75 k-points, 605-point k-mesh for the density of states, spin-polarised): 1.9 min on 16 vCPUs (AMD EPYC)."]}}